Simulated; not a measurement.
{"formula": "Sr2CoWO6", "space_group": "P2_1/c", "property": "phonon spectrum", "method": {"name": "harmonic phonons by finite displacements in r²SCAN+U", "program": "The DFT code for the forces and phonopy 4.13 for the dynamical matrices, with our own scripts for the force constants, their interpolation and the sums", "known_error": "In our tests of r²SCAN on magnetic insulators, mostly with a U, the highest optical frequency at Γ, without any longitudinal shift, was typically 1% from the measured one and at worst 35% (17 crystals), and the entropy, which lacks the spins' part, up to 22% too low (4). Those tests had phonopy's usual interpolation, and not this one, which hasn't been tested against measurement. It's least sure for the softest sound waves, which it can make too stiff or too soft, and so for the displacements, above all in layers, chains or molecules."}, "notes": ["The force constants are from frozen waves at 8 distinct wavevectors, on a superlattice that is at least 11 Å across.", "The LO–TO splitting is from Born charges and ε∞ found by perturbation theory with PBEsol+U, on the crystal as relaxed in PBEsol+U, with a U of 3.32 eV on Co and 6.2 eV on W, so the longitudinal modes and the highest frequency are less sure than the rest.", "The sums over the modes are given whether or not the crystal survives to each temperature, and leave out anharmonicity, thermal expansion and the spins' part.", "An instability between the calculated wavevectors could be missed, as could a weak one to a uniform strain.", "The Debye temperature is that of a Debye spectrum with the same mean frequency, and can lie far from the usual one, which rests on the sound waves.", "Wavevectors q are in the reciprocal axes of the conventional cell.", "The values leave out spin–orbit coupling.", "The remaining notes are on the crystal's structure and ground state.", "In our tests on oxides, the gap in r²SCAN with a U missed measured ones by 0.5 eV on average, and was about as often too wide as too narrow.", "r²SCAN+U can choose the wrong magnetic order, or give one to a crystal that really has none."], "structure": {"cell": {"a": 5.621, "b": 5.612, "c": 9.708, "beta": 125.27}, "sites": [["Sr", "4e", 0.253, 0.0199, 0.7499], ["Co", "2a", 0, 0, 0], ["W", "2d", 0.5, 0, 0.5], ["O", "4e", 0.208, 0.0077, 0.2609], ["O", "4e", 0.2645, 0.7162, 0.0266], ["O", "4e", 0.3146, 0.2363, 0.0284]], "relaxed_in": "r²SCAN+U (U = 2.3 eV on Co and 3 eV on W)", "starting_structure": "a measured one from the Crystallography Open Database"}, "values": {"has_imaginary_modes": false, "highest_frequency_cm-1": 837, "optical_frequencies_at_gamma_cm-1": [78, 84, 87, 89, 101, 103, 110, 116, 126, 130, 139, 140, 140, 142, 146, 151, 158, 169, 199, 202, 208, 225, 225, 230, 233, 238, 247, 255, 262, 268, 283, 290, 298, 303, 314, 322, 370, 385, 389, 406, 437, 443, 445, 448, 471, 578, 586, 586, 592, 600, 603, 607, 612, 614, 742, 817, 837], "frequencies_at_zone_boundary_cm-1": {"q = (0, 0, 1/2)": [57, 57, 63, 63, 98, 98, 109, 109, 114, 114, 117, 117, 127, 127, 146, 146, 154, 154, 156, 156, 168, 168, 204, 204, 224, 224, 228, 228, 244, 244, 263, 263, 277, 277, 293, 293, 327, 327, 343, 343, 420, 420, 435, 435, 441, 441, 458, 458, 583, 583, 593, 593, 597, 597, 612, 612, 746, 746, 829, 829], "q = (1/2, 0, 0)": [64, 73, 77, 87, 91, 97, 98, 100, 101, 116, 119, 127, 138, 140, 150, 152, 161, 166, 168, 172, 173, 182, 201, 207, 214, 219, 224, 232, 237, 244, 252, 256, 268, 285, 287, 310, 324, 332, 332, 339, 411, 412, 426, 431, 442, 446, 472, 476, 532, 532, 541, 541, 631, 635, 637, 641, 764, 765, 826, 826], "q = (1/2, 0, 1/2)": [69, 69, 80, 80, 100, 100, 103, 103, 110, 110, 127, 127, 136, 136, 145, 145, 156, 156, 166, 166, 175, 175, 200, 200, 224, 224, 232, 232, 245, 245, 249, 249, 277, 277, 308, 308, 326, 326, 356, 356, 410, 410, 418, 418, 459, 459, 463, 463, 532, 532, 591, 591, 606, 606, 633, 633, 757, 757, 825, 825], "q = (0, 1/2, 1/2)": [72, 72, 78, 78, 94, 94, 97, 97, 110, 110, 128, 128, 146, 146, 162, 162, 164, 164, 172, 172, 187, 187, 212, 212, 230, 230, 238, 238, 243, 243, 246, 246, 265, 265, 290, 290, 337, 337, 347, 347, 416, 416, 430, 430, 432, 432, 463, 463, 534, 534, 539, 539, 636, 636, 640, 640, 765, 765, 824, 824], "q = (0, 1/2, 0)": [74, 74, 77, 77, 98, 98, 102, 102, 113, 113, 129, 129, 137, 137, 157, 157, 159, 159, 173, 173, 181, 181, 213, 213, 222, 222, 230, 230, 242, 242, 262, 262, 290, 290, 299, 299, 341, 341, 345, 345, 403, 403, 428, 428, 445, 445, 458, 458, 539, 539, 586, 586, 604, 604, 640, 640, 756, 756, 823, 823], "q = (1/2, 1/2, 1/2)": [75, 75, 82, 82, 86, 86, 102, 102, 106, 106, 125, 125, 132, 132, 137, 137, 142, 142, 183, 183, 204, 204, 216, 216, 225, 225, 225, 225, 253, 253, 263, 263, 277, 277, 308, 308, 373, 373, 377, 377, 390, 390, 407, 407, 446, 446, 471, 471, 581, 581, 597, 597, 601, 601, 611, 611, 741, 741, 817, 817], "q = (1/2, 1/2, 0)": [84, 84, 91, 91, 92, 92, 94, 94, 100, 100, 123, 123, 140, 140, 144, 144, 167, 167, 176, 176, 194, 194, 210, 210, 217, 217, 228, 228, 243, 243, 277, 277, 298, 298, 305, 305, 358, 358, 379, 379, 387, 387, 402, 402, 458, 458, 462, 462, 552, 552, 601, 601, 606, 606, 621, 621, 752, 752, 817, 817]}, "dispersion_cm-1": {"(ζ, 0, 0)": {"ζ = 0": [0, 0, 0, 78, 83, 87, 89, 101, 103, 110, 116, 127, 130, 139, 140, 142, 143, 146, 158, 160, 169, 199, 202, 209, 225, 225, 230, 233, 247, 252, 255, 262, 268, 284, 290, 301, 303, 318, 370, 385, 389, 406, 437, 440, 443, 445, 448, 471, 578, 586, 586, 592, 600, 603, 609, 614, 736, 742, 817, 837], "ζ = 1/4*": [49, 50, 83, 85, 91, 95, 102, 106, 109, 112, 122, 127, 132, 141, 142, 146, 148, 149, 156, 157, 171, 179, 203, 207, 225, 226, 228, 237, 243, 250, 251, 257, 272, 289, 299, 308, 314, 319, 341, 357, 407, 410, 426, 435, 441, 455, 464, 467, 548, 553, 566, 578, 620, 621, 624, 625, 750, 752, 821, 833], "ζ = 1/2": [64, 73, 77, 87, 91, 97, 98, 100, 101, 116, 119, 127, 138, 140, 150, 152, 161, 166, 168, 172, 173, 182, 201, 207, 214, 219, 224, 232, 237, 244, 252, 256, 268, 285, 287, 310, 324, 332, 332, 339, 411, 412, 426, 431, 442, 446, 472, 476, 532, 532, 541, 541, 631, 635, 637, 641, 764, 765, 826, 826]}, "(0, ζ, 0)": {"ζ = 0": [0, 0, 0, 78, 84, 87, 89, 101, 103, 110, 116, 126, 136, 139, 140, 142, 143, 151, 157, 158, 169, 199, 206, 208, 225, 230, 233, 238, 242, 249, 255, 262, 268, 283, 290, 298, 314, 322, 370, 383, 389, 406, 422, 437, 443, 446, 448, 471, 578, 586, 586, 592, 602, 607, 612, 614, 730, 742, 817, 837], "ζ = 1/4*": [41, 49, 73, 82, 85, 92, 101, 102, 112, 122, 125, 126, 134, 136, 145, 147, 152, 152, 163, 163, 172, 194, 207, 209, 223, 228, 233, 239, 242, 245, 261, 267, 275, 288, 292, 301, 320, 325, 369, 374, 374, 414, 423, 438, 441, 444, 453, 466, 552, 559, 584, 591, 606, 606, 629, 631, 740, 751, 817, 834], "ζ = 1/2": [74, 74, 77, 77, 98, 98, 102, 102, 113, 113, 129, 129, 137, 137, 157, 157, 159, 159, 173, 173, 181, 181, 213, 213, 222, 222, 230, 230, 242, 242, 262, 262, 290, 290, 299, 299, 341, 341, 345, 345, 403, 403, 428, 428, 445, 445, 458, 458, 539, 539, 586, 586, 604, 604, 640, 640, 756, 756, 823, 823]}, "(0, 0, ζ)": {"ζ = 0": [0, 0, 0, 78, 83, 87, 89, 101, 103, 110, 116, 126, 130, 139, 140, 142, 146, 151, 156, 158, 169, 199, 202, 209, 225, 225, 233, 236, 247, 250, 255, 262, 268, 284, 290, 303, 303, 321, 370, 385, 389, 406, 430, 437, 443, 445, 448, 471, 578, 586, 586, 592, 600, 603, 612, 614, 735, 742, 817, 837], "ζ = 1/4*": [34, 35, 58, 72, 80, 95, 100, 102, 110, 110, 118, 123, 131, 135, 140, 143, 150, 151, 157, 159, 169, 192, 195, 206, 223, 225, 232, 236, 244, 248, 257, 267, 268, 283, 290, 300, 309, 326, 352, 366, 404, 420, 433, 434, 444, 444, 448, 467, 580, 585, 587, 594, 598, 601, 612, 613, 740, 744, 822, 835], "ζ = 1/2": [57, 57, 63, 63, 98, 98, 109, 109, 114, 114, 117, 117, 127, 127, 146, 146, 154, 154, 156, 156, 168, 168, 204, 204, 224, 224, 228, 228, 244, 244, 263, 263, 277, 277, 293, 293, 327, 327, 343, 343, 420, 420, 435, 435, 441, 441, 458, 458, 583, 583, 593, 593, 597, 597, 612, 612, 746, 746, 829, 829]}}, "density_of_states": {"bin_width_cm-1": 50, "percent_of_modes": [1, 10, 16, 10, 13, 8, 6, 4, 7, 5, 2, 5, 7, 0, 1, 2, 3]}, "mean_frequency_cm-1": 316, "mean_frequency_by_element_cm-1": {"Sr": 129, "Co": 212, "W": 196, "O": 416}, "debye_temperature_of_the_mean_frequency_K": 607, "widest_gap_cm-1": 89, "branch_groups": [{"branches": 48, "range_cm-1": [0, 476], "kinetic_energy_percent": {"O": 51, "Sr": 25, "Co": 12, "W": 12}}, {"branches": 8, "range_cm-1": [532, 641], "kinetic_energy_percent": {"O": 97}}, {"branches": 2, "range_cm-1": [730, 765], "kinetic_energy_percent": {"O": 95}}, {"branches": 2, "range_cm-1": [816, 837], "kinetic_energy_percent": {"O": 100}}], "zero_point_energy_meV_per_atom": 58.9, "vibrational_free_energy_meV_per_atom": {"50 K": 59, "100 K": 57, "200 K": 45, "298 K": 25, "600 K": -73, "1000 K": -258}, "vibrational_entropy_J_per_K_mol_atoms": {"50 K": 1.7, "100 K": 6.4, "200 K": 15.6, "298 K": 22.9, "600 K": 38.3, "1000 K": 50.5}, "isochoric_heat_capacity_J_per_K_mol_atoms": {"50 K": 4.0, "100 K": 9.8, "200 K": 16.6, "298 K": 20.0, "600 K": 23.4, "1000 K": 24.4}, "isochoric_specific_heat_at_298_K_J_per_g_K": 0.389, "mean_on_site_force_constant_N_per_m": {"Sr": 103, "Co": 170, "W": 628, "O": 201}, "rms_displacement_along_one_axis_at_298_K_Å": {"Sr": 0.087, "Co": 0.067, "W": 0.057, "O": 0.091}, "rms_displacement_along_one_axis_at_0_K_Å": {"Sr": 0.041, "Co": 0.039, "W": 0.026, "O": 0.059}, "rms_displacement_by_axis_at_298_K_Å": {"Sr": {"a": 0.086, "b": 0.09, "c": 0.086}, "Co": {"a": 0.066, "b": 0.068, "c": 0.067}, "W": {"a": 0.057, "b": 0.058, "c": 0.057}, "O": {"a": 0.089, "b": 0.093, "c": 0.089}}}, "measured": ["Measured on Sr2CoWO6 (I4/m): highest zone-centre phonon 850 cm⁻¹ (powder, 295 K, unpolarised Raman scattering)."], "ground_state": {"method": "r²SCAN+U", "program": "dft", "energy_above_hull_meV_per_atom": 0, "magnetic_order": "antiferromagnetic"}, "notes_on_the_results": {"notes": ["For the interpolation, each force constant, apart from the dipoles' part, which is summed by Ewald's method, is shared among its pair's periodic images, with weights that fall as the seventh power of their distance, and the shares are then adjusted to meet Born and Huang's conditions of rotational invariance and zero stress. That leaves the modes at the superlattice's own wavevectors as they were calculated.", "The optical frequencies at Γ are without the shift of the longitudinal modes, which takes none above the highest.", "The zone's boundary is listed only where a wave doubles the cell. The softest mode there has 48% of its kinetic energy on Sr, 27% on W and 18% on O, and moves the atoms mostly along b.", "The forces are those of its calculated antiferromagnetic order at 0 K.", "The dispersion's lines are in the reciprocal axes of the conventional cell, and run from Γ up to the wave that doubles the primitive cell. A point with * is interpolated, which is least sure for the lowest branches, and can make a real mode imaginary, or an imaginary one real. At ζ = 0 the longitudinal modes have their shift for that direction."]}, "run_times": {"this_property": ["r²SCAN+U single point, 145 runs (spin-polarised): from 34 s (40 atoms, 32 k-points) to 4.5 min (80 atoms, 16 k-points) on 16 vCPUs, summing to 5.7 h.", "PBEsol+U single point, 2 runs (40 atoms, 16 k-points, spin-polarised): 54 to 67 s each on 4 vCPUs (AMD EPYC).", "PBEsol+U single point (40 atoms, 80 k-points, spin-polarised): 40 s on 16 vCPUs (AMD EPYC).", "PBEsol+U search for the lowest filling of the orbitals (40 atoms, 9 k-points, spin-polarised, light settings): 12 min on 4 vCPUs (AMD EPYC).", "PBEsol+U relaxation (40 atoms, 16 k-points, spin-polarised, 5 steps): 32 s on 16 vCPUs (AMD EPYC).", "PBEsol+U single point with band energies, 2 runs (40 atoms, 80 k-points, spin-polarised): 44 s (bands at 20 k-points) and 67 s (bands at 61 k-points) on 16 vCPUs (AMD EPYC).", "PBEsol+U DFPT permittivity and Born charges with their ground state (40 atoms, 32 k-points, 128-point k-mesh for the field's response in a reduced basis, spin-polarised): 16 min on 16 vCPUs (AMD EPYC).", "phonopy, phonon spectrum and thermal properties from given force constants (20 atoms): 8 s on 4 vCPUs (AMD EPYC).", "phonopy, phonon spectrum and thermal properties from given force constants (20 atoms): 48 s on 1 vCPU (Intel Xeon).", "phonopy, phonon density of states from given force constants (20 atoms): 15 s on 1 vCPU (Intel Xeon).", "phonopy, phonon dispersion from given force constants (20 atoms): 1 s on 1 vCPU (Intel Xeon).", "Together these used 96 vCPU-hours."]}}